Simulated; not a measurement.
{"step": "NH* + O* → OH* + N*", "face": "θ-CuAl₂(101)", "about": "Part of a network of reactions for the thermal atomic layer deposition of CuAl2 on itself. The slab was cut from the crystal at rev-vdW-DF2's lattice (a = 6.044, c = 4.870 Å), and is 6.3 Å thick, with its lowest 42% of atoms held and Al and Cu outermost. In rev-vdW-DF2 its surface energy is 20% above that of the lowest face that was tried, (001), at chemical potentials midway between those of the film's equilibria with its two neighbouring solids. In rev-vdW-DF2's tests of this slab with Cl, CO and an adatom, a finer k-mesh than the energies' moved an energy of adsorption by up to 0.03 eV (2.5%), a wider cell (where the site was the same) by 0.01 eV (1.1%), and more held layers by 0.11 eV (10.4%), where the percentages are of those energies' mean size. By rev-vdW-DF2's static energies this ending would take up more Al even at the film's Al-poor limit, so a lone fragment here binds to a face that would probably be partly covered. The film is taken to be this form of the crystal, though it may grow in another, or be amorphous.", "method": "Plane-wave PAW DFT in our DFT code. rev-vdW-DF2 made the structures and vibrations, from starts that learned potentials proposed, and r²SCAN+rVV10, optB88-vdW and RPBE are single points on those structures. optB88-vdW is close kin to rev-vdW-DF2, so their agreement shows little, and RPBE has no dispersion, so it binds large fragments too weakly. A star marks what is adsorbed. Each fragment is alone in its cell on a clean face, where a film that grows is crowded and rough. Energies are electronic, with no zero-point energy unless they say so. The slab is Al48Cu24, with its lowest 30 atoms held, in a cell of 1.41 nm² by 20 Å, with a dipole correction. Its k-mesh is 2×2 shifted for structures and 3×3 shifted for energies, which are extrapolated from a Gaussian smearing of 0.2 eV. Each energy had a search for lower electronic states. rev-vdW-DF2's also tested for a magnet, and the other methods have spin only where it found one. Wavenumbers are with the slab held still, so by the reduced mass the stretch of a bond to one of its atoms is too low, by up to about half where that atom is much the lighter. Reactants and products are each at their lowest found, and apart, from runs that aren't among those timed here. Atoms count as bonded within 1.22 times the sum of their covalent radii plus 0.1 Å, and hollows of different stacking aren't told apart.", "search": "The learned potential PET-MAD began 18 scans and 40 guesses with the bonds half made, and refined the lowest, which it also tried at 24 other places. Another learned potential climbed from 32 copies of the lowest tops. DFT tried 2 of the lowest paths, and a lower one may exist. Moves between sites and conformers are taken to be faster than the step. One calculator jumped between all these structures, which is the likely cause of any warning on its trajectory's energy.", "known_errors": ["Against 15 barriers of small molecules on Ru, Rh, Ir and NiAl, derived from measurements (three are those of functionals that match molecular beams, one of them RPBE), the mean absolute error was 0.41 eV (46% of the mean size) in rev-vdW-DF2, 0.50 (55%) in r²SCAN+rVV10, 0.35 (39%) in optB88-vdW and 0.16 (18%) in RPBE. On average rev-vdW-DF2 put the 7 from the gas 0.56 eV (77%) too low, the 5 splittings on the surface 0.29 eV (31%) too low and the 3 recombinations 0.28 eV (22%) too high. In rev-vdW-DF2, 29 differences between them of over 0.2 eV (0.87 on average) were 58% off, and 86% had the right sign. So rev-vdW-DF2 missed our pass mark (0.2 eV and 25%, with differences under 50% off and 85% right in sign). RPBE met it. Trends between faces are barely tested. No measured case had a halogen, a precursor or a large ligand, or was on Mo or a silicide.", "A random 162 steps were searched again on PET-MAD alone, about three times as hard and from another seed. In rev-vdW-DF2 its top was over 0.1 eV lower (about 14% of a typical barrier) in 24, and that much higher in 11. Only 10 of the lower ones were converged saddles that lead to the products, and those were at most 0.5 eV lower.", "As a test of the program alone, VASP made r²SCAN+rVV10 single points on the same structures for 1099 steps of smaller fragments without spin. Its barriers differed from our DFT code's by a mean 0.004 eV (0.6% of their mean size), and by at most 0.03."], "outcome": "The top is a saddle that was converged on DFT's forces, with a negative curvature along its mode. DFT relaxations from its two sides gave the structures before and after it. Those could stop at 0.05 eV/Å, so either may be a shelf and no true minimum.", "top_above_the_reactants_eV": {"rev-vdW-DF2": 1.37, "r²SCAN+rVV10": 1.45, "optB88-vdW": 1.47, "RPBE": 1.28, "range": "0.19 eV, 14% of their mean size (0.10 eV without RPBE)"}, "reaction_energy_eV": {"rev-vdW-DF2": 0.71, "r²SCAN+rVV10": 0.71, "optB88-vdW": 0.76, "RPBE": 0.6, "range": "0.16 eV, 23% of their mean size (0.05 eV without RPBE)", "signs": "agree"}, "rates": {"about": "By transition-state theory, at kT/h over the highest in free energy of the top and the two sides, with no tunnelling, diffusion or count of equivalent paths. Where two fragments meet, a constant is per site, and is to be multiplied by both coverages. The adsorbate's atoms vibrate harmonically on a rigid slab, with imaginary modes and those under 50 cm⁻¹ raised to that, which understates the entropy of what is loosely bound.", "°C": [200, 300, 400], "forward": {"rev-vdW-DF2_zero_point_change_to_the_top_eV": -0.13, "rev-vdW-DF2_prefactor_over_the_top_at_300_°C_per_s": "7.7e+12", "log10_rate_constant_per_s": {"rev-vdW-DF2": [-0.3, 2.0, 3.7], "r²SCAN+rVV10": [-1.3, 1.2, 3.0], "optB88-vdW": [-1.4, 1.1, 2.9], "RPBE": [0.5, 2.7, 4.3], "range": [1.9, 1.6, 1.4], "range_without_RPBE": [1.1, 0.9, 0.8]}}, "backward": {"rev-vdW-DF2_zero_point_change_to_the_top_eV": -0.1, "rev-vdW-DF2_prefactor_over_the_top_at_300_°C_per_s": "1.8e+12", "log10_rate_constant_per_s": {"rev-vdW-DF2": [6.3, 7.4, 8.1], "r²SCAN+rVV10": [5.5, 6.6, 7.5], "optB88-vdW": [5.8, 6.9, 7.7], "RPBE": [6.1, 7.1, 7.9], "range": [0.8, 0.8, 0.6], "range_without_RPBE": [0.8, 0.8, 0.6]}}}, "in_rev-vdW-DF2": {"apart": {"NH*": "N to 2 Al and 1 Cu", "O*": "O to 3 Al", "N*": "N to 4 Al", "OH*": "O to 1 Al and 1 Cu"}, "along_the_path": {"before": {"eV_against_the_top_on_the_structures_mesh": -1.05, "parting_N1–H2_Å": 1.03, "forming_H2–O3_Å": 3.22, "bonded": "N to 3 Al; O to 2 Al and 1 Cu"}, "top": {"eV_against_the_top_on_the_structures_mesh": 0.0, "parting_N1–H2_Å": 1.31, "forming_H2–O3_Å": 1.24, "bonded": "N to 3 Al; O to 1 Al and 1 Cu"}, "after": {"eV_against_the_top_on_the_structures_mesh": -0.95, "parting_N1–H2_Å": 3.28, "forming_H2–O3_Å": 0.97, "bonded": "N to 4 Al; O to 1 Al and 1 Cu"}}, "at_the_top": {"bonds_to_the_slab_Å": {"N1–Al(s)": [1.87, 1.9, 1.92], "O3–Al(s)": [1.75], "O3–Cu(s)": [2.02]}, "own_bonds_Å": {"N1–H2": 1.31, "H2–O3": 1.24}, "bader_charge_e": -3.06, "bader_charges_e": {"N1": -2.21, "H2": 0.53, "O3": -1.38}, "work_function_eV": {"clean": 4.6, "with_it": 4.73}, "d_band_centre_of_the_bonded_atoms_when_clean_eV": -3.3, "largest_move_of_a_slab_atom_Å": 0.71, "wavenumbers_cm-1": "1242i 271 335 437 560 572 649 1266 1339", "structure_Å": "N1 0.00 0.00 -0.15; H2 1.00 0.40 0.59; O3 2.08 0.90 0.95; Al(s) 0.97 -0.26 -1.78; Al(s) -1.15 1.45 -0.42; Al(s) -0.97 -1.64 -0.03; Cu(s) 3.18 -0.34 -0.21; Al(s) 2.01 2.37 0.00"}}, "notes_on_the_results": {"doubts": ["N* moves an atom of the slab by 0.82 Å, so it doesn't simply lie on the face as that was cut.", "The minimum just after the top lies 0.25 eV below the products apart, so the way back from there is that much higher."]}, "run_times": ["a search for a fragment's poses with the learned potential PET-MAD (74 atoms): 111 s on 16 vCPUs (AMD EPYC).", "a search for a step's saddles with the learned potential PET-MAD (75 atoms): 689 s on 16 vCPUs (Intel Xeon).", "rev-vdW-DF2 search for a saddle and its ends in our DFT code, with the learned potential PET-MAD choosing the steps (75 atoms): 518 s on 16 vCPUs (AMD EPYC).", "rev-vdW-DF2 relaxation of a slab in our DFT code (72 atoms): 53 s on 16 vCPUs (Intel Xeon).", "rev-vdW-DF2 single point on a slab in our DFT code, with a search for lower electronic states, 3 runs (72 to 75 atoms): 13 to 301 s each on 16 vCPUs (AMD EPYC, Intel Xeon).", "r²SCAN+rVV10 single point on a slab in our DFT code, with a search for lower electronic states, 2 runs (72 to 75 atoms): 83 to 148 s each on 16 vCPUs (AMD EPYC, Intel Xeon).", "optB88-vdW single point on a slab in our DFT code, with a search for lower electronic states, 2 runs (72 to 75 atoms): 34 to 39 s each on 16 vCPUs (AMD EPYC).", "RPBE single point on a slab in our DFT code, with a search for lower electronic states, 2 runs (72 to 75 atoms): 41 to 50 s each on 16 vCPUs (Intel Xeon).", "searches for saddles and their ends with a learned potential, and not DFT (75 atoms): 15 s on one shared H100.", "rev-vdW-DF2 force constants of an adsorbate by finite differences in our DFT code (75 atoms): 196 s on 16 vCPUs (AMD EPYC)."]}